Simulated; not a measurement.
{"formula": "CsTlTcBr6", "space_group": "C2", "property": "refractive index and optical absorption", "method": {"name": "r²SCAN+rVV10 by independent particles, moved to HSE06's gap, without excitons, local fields, phonons or spin–orbit coupling", "program": "dft", "known_error": "We have no test on magnets, and in our tests on 54 other crystals with direct gaps over 1.2 eV, it missed the refractive index measured below the gap by 3% on average."}, "notes": ["In a magnet one shift for all transitions is crude, and those within an ion's own shell, which colour many such crystals, are missing. With Tl, spin–orbit coupling could lower the edge by anything from almost nothing to about 1.2 eV, and no value from this spectrum is corrected for that. If p, d or f levels of Tl form a band edge, spin–orbit coupling mixes them, which can brighten a weak or forbidden transition, though not one that parity forbids.", "Spin–orbit coupling, which is left out, may change the gap and this spectrum.", "The onsets share the error of HSE06's gap. In our one test on a magnet of a 4d or 5d metal HSE06's gap was about 2 eV wider than the measured one, and in 44 magnetic insulators of 3d metals it missed by 0.7 eV on average.", "The remaining notes are on the crystal's structure and ground state.", "Without a U, the gap in r²SCAN+rVV10 of a compound with moments on an open d shell can be several times too narrow.", "r²SCAN+rVV10 can choose the wrong magnetic order, or give one to a crystal that really has none."], "caution": "The crystal's structure or ground state is in some doubt; see the notes after the results.", "values": {"refractive_index_at_long_wavelengths": 2.03, "electronic_permittivity": 4.11, "refractive_index_at_589_nm": 2.35, "refractive_index_at_589_nm_by_polarisation": {"perpendicular to the ab plane": 2.09, "along a": 2.4, "along b": 2.52}, "birefringence_at_long_wavelengths": 0.144, "birefringence_at_589_nm": 0.43, "abbe_number": null, "onset_of_direct_absorption_at_1_per_μm_eV": 2.32, "onset_above_band_gap_eV": 0.01, "onset_of_direct_absorption_at_10_per_μm_eV": 2.37, "direct_absorption_at_589_nm_per_μm": 0, "efficiency_of_an_ideal_solar_cell_0.5_μm_thick_by_direct_absorption_percent": 15.1}, "structure": {"cell": {"a": 7.099, "b": 14.418, "c": 6.958, "beta": 95.28}, "sites": [["Cs", "2a", 0, 0, 0], ["Tl", "2b", 0, 0.3565, 0.5], ["Tc", "2b", 0, 0.6728, 0.5], ["Br", "4c", 0.1049, 0.549, 0.2772], ["Br", "4c", 0.1079, 0.7949, 0.2747], ["Br", "4c", 0.1809, 0.1768, 0.3104]], "relaxed_in": "r²SCAN+rVV10", "starting_structure": "a calculated one from the Alexandria database"}, "ground_state": {"method": "r²SCAN+rVV10", "program": "dft", "energy_above_hull_meV_per_atom": 129, "magnetic_order": "antiferromagnetic"}, "notes_on_the_results": {"notes": ["Every transition is moved up by 0.69 eV, which makes the least direct gap 2.32 eV, as in HSE06. That is also its band gap, to within 0.02 eV.", "The transition across r²SCAN+rVV10's least direct gap is weak: its Kane energy 2|p|²/m is 0.14 eV, as a mean over polarisations. The first transition at that point whose mean Kane energy is 1 eV or more lies 3.02 eV higher. But absorption is strong just above that gap, so the transition across the least direct gap doesn't describe the edge.", "The polarisations' onsets lie close together: their spread, from where one reaches 1 per μm to where all do, is 0.03 eV.", "Up to 9 eV, the mean ε₂, smoothed by 0.1 eV, has 7 peaks, of which the lowest in energy and the most prominent are 4.2 at 2.5 eV, 3.2 at 3.7 eV, 5.4 at 5.8 eV and 6.3 at 6.4 eV.", "The mean index doesn't rise from 656 nm to 486, where it is 2.22 and 1.63, so it has no Abbe number.", "Sunlight (AM1.5G) offers 8.8 mA/cm² above the band gap of 2.31 eV, of which a film 500 nm thick on a mirror, with no reflection at its front, absorbs 8.2. With only the radiative loss of a perfect absorber with that gap, a film's efficiency would be 15.1%.", "The remaining notes are on the crystal's structure and ground state.", "The crystal's relaxation began in space group P312 with 9 atoms in the primitive cell, and didn't keep that symmetry."]}, "run_times": {"this_property": ["HSE06 single point with band energies (18 atoms, 12 k-points, bands at 6 k-points, spin-polarised): 51 s on 32 vCPUs (Intel Xeon).", "r²SCAN+rVV10 single point with independent-particle optics (18 atoms, 96 k-points, 208 bands, k·p interpolation between the k-points, spin-polarised): 3.1 min on 16 vCPUs (Intel Xeon).", "r²SCAN+rVV10 single point with independent-particle optics (18 atoms, 96 k-points, 1 k-point for the optics, 49 empty bands, spin-polarised): 47 s on 16 vCPUs (AMD EPYC).", "Together these used 90 vCPU-minutes."]}}